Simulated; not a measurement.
{"formula": "Ca3Ag4In", "space_group": "P4/mmm", "property": "electric field gradients and quadrupole couplings", "method": {"name": "r²SCAN", "program": "dft", "known_error": "In our tests on 74 crystals, 83 quadrupole couplings of various elements lay typically 10% from the measured ones, and within 25% four times in five, though small ones can be far off."}, "notes": ["The gradients are for atoms at rest. Vzz is the tensor's principal value of largest size. A coupling is the size of eQVzz/h, for the isotope's tabulated quadrupole moment Q (Stone, IAEA, INDC(NDS)-0833, 2021). A site's number counts its element's sites in the structure's order.", "Spin–orbit coupling is left out, which can move the gradients at and beside In. In our tests it moved some heavy elements' by next to nothing, and Bi's in Bi₂Se₃ by over half."], "caution": "Some of these results are doubtful; see the notes after them.", "structure": {"cell": {"a": 5.052, "c": 7.324}, "sites": [["Ca", "1a", 0, 0, 0], ["Ca", "1b", 0, 0, 0.5], ["Ca", "1c", 0.5, 0.5, 0], ["Ag", "4i", 0, 0.5, 0.264], ["In", "1d", 0.5, 0.5, 0.5]], "relaxed_in": "r²SCAN", "starting_structure": "a calculated one from the Alexandria database"}, "values": {"sites": {"Ca1": {"Vzz_1e21_V_per_m2": -0.07, "asymmetry": 0.0, "isotope": "43Ca", "quadrupole_coupling_size_MHz": 0.073, "highest_NQR_line_MHz": 0.016}, "Ca2": {"Vzz_1e21_V_per_m2": 0.52, "asymmetry": 0.0, "isotope": "43Ca", "quadrupole_coupling_size_MHz": 0.513, "highest_NQR_line_MHz": 0.11}, "Ca3": {"Vzz_1e21_V_per_m2": 0.04, "asymmetry": 0.0, "isotope": "43Ca", "quadrupole_coupling_size_MHz": 0.044, "highest_NQR_line_MHz": 0.009}, "Ag": {"Vzz_1e21_V_per_m2": 5.26, "asymmetry": 0.56}, "In": {"Vzz_1e21_V_per_m2": 5.58, "asymmetry": 0.0, "Vzz_axis": "along c", "isotope": "115In", "quadrupole_coupling_size_MHz": 104, "highest_NQR_line_MHz": 17.3}}}, "ground_state": {"method": "r²SCAN", "program": "dft", "energy_above_hull_meV_per_atom": 99, "magnetic_order": "none"}, "notes_on_the_results": {"notes": ["By Löwdin's projections, In's p orbital along the axis of Vzz holds 0.84 electrons, and the two across it 0.96 each on average. These counts move charge from anions to cations, so they compare only between sites with like neighbours, and to about 0.03 electron. In our tests an imbalance of under 0.2 electron followed the gradient poorly.", "At Ca1, Ca2, Ca3 and Ag, a coarser mesh of k-points may change the gradient by up to a quarter, or by 0.04 × 10²¹ V/m² where it is small."]}, "run_times": {"this_property": ["r²SCAN single point with electric field gradients (8 atoms, 2,048 k-points): 25 s on 16 vCPUs (Intel Xeon).", "r²SCAN single point with electric field gradients (8 atoms, 972 k-points): 38 s on 4 vCPUs (Intel Xeon).", "r²SCAN single point (8 atoms, 490 k-points): 31 s on 4 vCPUs (Intel Xeon).", "Together these used 11 vCPU-minutes."]}}